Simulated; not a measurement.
{"formula": "YPSe3S", "space_group": "P-1", "property": "band gap under pressure", "method": {"name": "r²SCAN+rVV10, from cells of slightly less and more volume with the shape and atoms relaxed, at 0 K", "program": "dft", "known_error": "In our tests of r²SCAN on nine mostly stiff crystals without moments, the gap's dE/d ln V was on average 1.0 eV from the measured one and its dE/dP 7 meV per GPa, though a soft crystal's error per GPa can be many times that."}, "notes": ["Its molecules, chains or layers are only weakly bound to one another, so the modulus, and any slope per GPa, is rough.", "The remaining notes are on the crystal's structure and ground state.", "The gap in r²SCAN+rVV10 is typically 20 to 30% too narrow, by our tests."], "values": {"gap_slope_with_pressure_meV_per_GPa": -108, "gap_slope_with_log_volume_eV": 2.2, "least_direct_gap_slope_with_log_volume_eV": 2.4, "hydrostatic_bulk_modulus_GPa": 20.4}, "structure": {"cell": {"a": 6.57, "b": 6.746, "c": 7.033, "alpha": 87.66, "beta": 87.79, "gamma": 84.62}, "sites": [["Y", "2i", 0.2059, 0.2075, 0.0619], ["P", "2i", 0.2987, 0.7579, 0.7956], ["Se", "2i", 0.104, 0.5129, 0.7518], ["Se", "2i", 0.3791, 0.7676, 0.1005], ["Se", "2i", 0.4315, 0.2573, 0.3902], ["S", "2i", 0.0945, 0.0055, 0.7461]], "relaxed_in": "r²SCAN+rVV10", "starting_structure": "a calculated one from the Open Quantum Materials Database"}, "ground_state": {"method": "r²SCAN+rVV10", "program": "dft", "energy_above_hull_meV_per_atom": 1, "band_gap_eV": 1.61, "magnetic_order": "none"}, "notes_on_the_results": {"notes": ["With 2% less and more volume (steps of 0.02 in ln V), and the shape and atoms relaxed, the pressure changes by +0.45 and −0.37 GPa, which is a bulk modulus of 20.4 GPa. Each 1% of volume changes a by 0.12%, b by 0.16% and c by 0.70%, and the angles too.", "The r²SCAN+rVV10 gap changes by −44 meV when squeezed and by +44 meV when stretched, so dE/d ln V is 2.20 eV and dE/dP is −107.9 meV per GPa.", "The least direct gap changes by −48 meV when squeezed and by +48 meV when stretched, so its dE/d ln V is 2.40 eV and its dE/dP is −117.8 meV per GPa."]}, "run_times": {"this_property": ["r²SCAN+rVV10 relaxation in a fixed cell, 11 runs (12 atoms, 144 k-points): from 17 s (1 step) to 37 s (5 steps) on 16 vCPUs (AMD EPYC), summing to 5.5 min.", "r²SCAN+rVV10 single point with band energies, 3 runs (12 atoms, 36 k-points): from 9 s (bands at 86 k-points) to 11 s (bands at 72 k-points) on 16 vCPUs (AMD EPYC), summing to 30 s.", "Together these used 97 vCPU-minutes."]}}